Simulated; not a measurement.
{"formula": "Y4Cu2S", "space_group": "C2/m", "property": "orbital make-up of the electronic states", "method": {"name": "r²SCAN, with Löwdin's projections of the states", "program": "our DFT code", "known_error": "In our tests on 61 crystals, our DFT code and VASP agreed within 0.05 eV on a centre and 1 point on a share nine times in ten, but another choice of orbitals often changes a share by 10 to 60% of itself, and typically moves a centre by 0.1 eV, or by 0.3 for an early metal's d and 0.7 for a metal's p."}, "notes": ["Our DFT code projects the states on free atoms' orbitals, made orthogonal by Löwdin's method, and our own script averages over energy, so counts and shares are approximate.", "A shell's centre is the mean energy of the middle 80% of its filled states, over all its element's atoms, and its marks are the means around their 10% and 90% points. Its count includes its share of the bonds, so a formally empty shell has one too.", "Energies are from the Fermi level, and states are counted down to −12 eV, or −17 for Y 4d and S 3p. A shell may have gaps between its marks, so its centre is a mean and needn't be a level. Weight in a distant band can pull a mark far out, and the centre too.", "Densities of states are of both spins, and are converged to about 5%, except beside narrow peaks and in dips. Those at the Fermi level are averaged over about 0.1 eV, so beside a steep edge they take in its tail.", "The rest of the states lies in shells that aren't named, such as most elements' outer s, or in no orbital, as between the atoms. Most metals' empty p shells aren't projected on, so their neighbours' counts and shares take in part of that weight.", "The d shell of Y is wide enough to take in part of the neighbours' states, so its weight in the filled states and at the Fermi level can be too high."], "caution": "The crystal's structure or ground state is in some doubt; see the notes after the results.", "values": {"filled_shells": {"Y 4d": {"electrons_per_atom": 2.1, "centre_eV": -1.85, "lower_mark_eV": -5.4, "upper_mark_eV": -0.3}, "Cu 3d": {"electrons_per_atom": 9.7, "centre_eV": -3.23, "lower_mark_eV": -3.6, "upper_mark_eV": -2.8}, "S 3p": {"electrons_per_atom": 4.6, "centre_eV": -5.09, "lower_mark_eV": -5.7, "upper_mark_eV": -3.6}}, "states_at_the_fermi_level_per_eV_per_atom": 0.62, "mean_states_per_eV_per_atom_in_ranges_from_the_fermi_level": {"−1.5 to 0 eV": 0.66, "−0.3 to 0 eV": 0.6, "0 to 0.3 eV": 0.73, "0 to 1.5 eV": 0.83}, "shares_at_the_fermi_level_percent": {"Y 4d": 75, "Cu 3d": 3, "S 3p": 1, "the rest": 20}, "states_at_the_fermi_level_per_eV_per_atom_of_its_element": {"Y 4d": 0.82, "Cu 3d": 0.067, "S 3p": 0.046}}, "structure": {"cell": {"a": 12.991, "b": 3.818, "c": 8.271, "beta": 125.98}, "sites": [["Y", "4i", 0.0936, 0, 0.3971], ["Y", "4i", 0.3294, 0, 0.9229], ["Cu", "4i", 0.3878, 0, 0.3271], ["S", "2a", 0, 0, 0]], "relaxed_in": "r²SCAN", "starting_structure": "a calculated one from the Alexandria database"}, "ground_state": {"method": "r²SCAN", "program": "our DFT code", "energy_above_hull_meV_per_atom": 39, "magnetic_order": "antiferromagnetic"}, "notes_on_the_results": {"notes": ["Within 1.5 eV of the Fermi level the density of states, per eV and atom and averaged over about 0.1 eV, is highest (1.08) at +1.00 eV. Within 1.5 eV of the Fermi level it is lowest (0.36) at −1.30 eV.", "The remaining notes are on the crystal's structure and ground state.", "Only some starts reach its moments, and DFT often gives such a metal moments that the real one lacks, so this one's may not be real."]}, "run_times": {"this_property": ["Our DFT code, r²SCAN single point with density of states (14 atoms, 300 k-points, 1,620-point k-mesh for the density of states, spin-polarised): 3.2 min on 16 vCPUs (AMD EPYC)."]}}